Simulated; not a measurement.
{"formula": "Li2CdSnS4", "space_group": "Pmn2_1", "property": "refractive index and optical absorption", "method": {"name": "r²SCAN by independent particles, moved to HSE06's gap, without excitons, local fields, phonons or spin–orbit coupling", "program": "dft", "known_error": "In our tests on 54 crystals with direct gaps over 1.2 eV, it missed the refractive index measured below the gap by 3% on average, while Abbe numbers were about a quarter too high, and absorption near the edge was often only half the measured."}, "notes": ["The onsets share the error of HSE06's gap. In our tests on 150 semiconductors to which it gave 1 to 4 eV, HSE06 missed the measured gap by 0.3 eV on average, and was up to about 1 eV too narrow in ionic ones.", "The remaining notes are on the crystal's structure and ground state.", "The gap in r²SCAN is typically 20 to 30% too narrow, by our tests."], "structure": {"cell": {"a": 8, "b": 6.988, "c": 6.536}, "sites": [["Li", "4b", 0.2482, 0.1684, 0], ["Cd", "2a", 0, 0.3419, 0.5], ["Sn", "2a", 0, 0.6698, 0.9977], ["S", "2a", 0, 0.3424, 0.1089], ["S", "2a", 0, 0.6847, 0.63], ["S", "4b", 0.2408, 0.8375, 0.1257]], "relaxed_in": "r²SCAN", "starting_structure": "a measured one from the Crystallography Open Database"}, "values": {"refractive_index_at_long_wavelengths": 2.17, "electronic_permittivity": 4.69, "refractive_index_at_589_nm": 2.27, "refractive_index_at_589_nm_by_polarisation": {"along a": 2.27, "along b": 2.26, "along c": 2.28}, "birefringence_at_long_wavelengths": 0.012, "birefringence_at_589_nm": 0.015, "abbe_number": 14, "onset_of_direct_absorption_at_1_per_μm_eV": 3.11, "onset_above_band_gap_eV": 0.04, "onset_of_direct_absorption_at_10_per_μm_eV": 3.84, "direct_absorption_at_589_nm_per_μm": 0, "efficiency_of_an_ideal_solar_cell_0.5_μm_thick_by_direct_absorption_percent": 3.4}, "ground_state": {"method": "r²SCAN", "program": "dft", "energy_above_hull_meV_per_atom": 0, "magnetic_order": "none"}, "notes_on_the_results": {"notes": ["Every transition is moved up by 0.60 eV, which makes the least direct gap 3.07 eV, as in HSE06. That is also its band gap.", "The transition across r²SCAN's least direct gap, at Γ, is allowed: its Kane energy 2|p|²/m is 1.95 eV, as a mean over polarisations (5.9 along a, 0.00 along b and 0.00 along c). Another strong transition lies only 0.05 eV higher, and isn't counted.", "The polarisations' onsets lie close together: their spread, from where one reaches 1 per μm to where all do, is 0.06 eV.", "Up to 10 eV, the mean ε₂, smoothed, has peaks of 7.5 at 6.4 eV and 6.6 at 8.3 eV.", "Sunlight (AM1.5G) offers 1.5 mA/cm² above the band gap of 3.07 eV, of which a film 500 nm thick on a mirror, with no reflection at its front, absorbs 1.3. With only the radiative loss of a perfect absorber with that gap, a film's efficiency would be 3.4%."]}, "run_times": {"this_property": ["HSE06 single point with band energies (16 atoms, 36 k-points, bands at 5 k-points): 32 s on 16 vCPUs (AMD EPYC).", "r²SCAN single point with independent-particle optics, 2 runs (16 atoms, 48 k-points): 32 s (1 k-point for the optics, 28 empty bands) and 6.9 min (69 empty bands) on 4 vCPUs (AMD EPYC).", "Together these used 38 vCPU-minutes."]}}